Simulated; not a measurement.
{"property": "core-level binding energies and their shifts (XPS)", "surface": "bare Ir(111)", "species": "MoOCl4 (tetrachlorooxomolybdenum), after a reaction on the surface. It is split into Cl3MoO (bonded to the surface's Ir) and Cl (bonded to the surface's Ir). Within the adsorbate 1 Mo–Cl bond opened.", "structure_from": "r²SCAN+rVV10 in our DFT code relaxed it, after a search with a learned potential. That search was for the whole adsorbate and met this product on the way, so other products may lie lower, and the barrier to it wasn't calculated. In that functional it lies at -3.80 eV from the clean slab and the free adsorbate.", "series": ["Core levels of the products of the adsorption of compounds of Mo on bare Ir(111), changing the ligands", "Core levels of the products of the adsorption of MoOCl4 on the close-packed faces of bare metals, changing the metal"], "slab": "The slab was cut from the bulk crystal, with 4 atomic layers. The lowest 2 are held at the bulk's places. Here its cell has 64 Ir, Mo, O and 4 Cl in all, on 1.02 nm², which makes 0.98 of the added species per nm².", "definition": "A binding energy is the energy that takes one electron out of that atom's core shell, with the other electrons relaxed and the nuclei held, as in the main line of an X-ray photoelectron spectrum (XPS). It counts from the Fermi level. For a shift from a gas, the clean face's work function is added. A shift is this line less the other, so that a positive one is a higher binding energy. Its initial-state part is the change in the depth of the shell's Kohn–Sham level without a hole, and its final-state part is the rest, which is negative where the hole is better screened. Satellites, multiplets and vibrations are left out.", "method": "Plane-wave PAW DFT in VASP 6.6.1, in r²SCAN, RPBE and PBEsol, all on that one structure, with a cutoff of 450 eV, real-space projectors, Gaussian smearing of 0.15 eV, a shifted 3×3 mesh, and the Coulomb kernel cut off across the vacuum. The PAW files are Ir, Mo_sv, O and Cl_GW. Each energy is the difference of two self-consistent total energies, with and without the hole (ΔSCF). The hole is spherical and has no spin, and the rest of the core is frozen. The runs have no spin. The electron goes to the Fermi level. Our own classical correction, for a charge and its mirror image with the calculated dipole, takes out the repulsion of the hole's periodic images. Charges are Bader's, from critic2, and count the hole's own. They're only a rough guide to a shift, since a hole makes its atom's basin swell, and the border between two atoms of one element moves easily. So a species' gain of Bader electrons overstates what the hole draws from the slab, most of all where its atom is bonded to the surface. A bond here is a distance within about 0.4 Å of the sum of two covalent radii.", "scale": "The calculation gives only differences, so each functional is made to match one measured line of each element, which no shift depends on: Mo 3d5/2 at 227.9 eV from the Fermi level in molybdenum (as given by the X-Ray Data Booklet); Cl 2p3/2 at 207.39 eV in HCl gas (as given by Beach, 1985); O 1s at 539.9 eV in H2O gas (as given by Ozaki et al., 2016); Ir 4f7/2 at 60.8 eV from the Fermi level in iridium (as given by the X-Ray Data Booklet).", "known_errors": "Our lab check was on faces of metals, clean and with atoms or small molecules. r²SCAN missed 19 measured shifts of the substrate's own top atoms by 0.07 eV on average, or 20% of their mean size (RPBE by 0.06 eV and PBEsol by 0.06 eV), and by 0.1 at most, and had the right sign in 15 of the 15 of 0.2 eV or more. It missed 34 binding energies by 0.20 eV on average, or 0.05% (RPBE by 0.26 eV and PBEsol by 0.27 eV), and by 0.7 at most. In a change of those from one species or surface to another it missed by 0.29 eV, or 23% of the changes' mean size. That met our own marks. It had no case like this one, with such a species on this sort of substrate, so these values' errors may be larger. A transition metal's own line in a compound is less sure: r²SCAN missed 6 measured shifts of Ti, Cr, Fe and Co between gases by 0.45 eV on average, or 18% (HSE06 by 0.30 eV). The scale of Mo is set in a metallic crystal, and carries over to other materials less well. On such scales r²SCAN's binding energies of gases were off from measurements by -0.1 to +0.1 eV for Sn, -1.2 to -0.3 eV for Ti, -1.1 to -0.3 eV for Cr, +0.3 to +0.4 eV for Fe and +0.2 to +0.9 eV for Co (at most 0.3%), and no other element was tested. A distance between such a line and another element's has that error too, and shifts between like compounds should be surer. On the molecules by which we chose the PAW files, r²SCAN's shifts differed on average from those of all-electron PySCF, whose whole core relaxes, by 0.17 eV for Mo (3%; 4 molecules; 0.04 eV in the final-state part alone), 0.09 eV for Cl (3%; 7 molecules; 0.03 eV in the final-state part alone) and 0.03 eV for O (2%; 8 molecules; 0.05 eV in the final-state part alone). No all-electron calculation has tested the frozen core of Ir. In tests on Al, Cu or Ru, a line moved by 0.02 eV on average and 0.07 at most with the holes twice as far apart, at the same coverage (6 holes, in PBEsol); by 0.01 eV on average and 0.02 at most with a finer k-mesh (6 holes, in PBEsol); by 0.04 eV on average and 0.14 at most with a cutoff of 600 eV and exact projectors (6 holes, in r²SCAN). At the top of a tall species the holes' distance moved one by 0.11 eV. No thicker slab of a metal was tested. No shift of a surface species from a free molecule was checked against measurements, and such a one also has the error of the face's vacuum level. The lines are for this coverage, and include the field of the species in the other cells. In three PBEsol tests outside metals, a quarter of the coverage moved a line by 0.14 to 0.37 eV, or 14 to 27% of the species' change to the vacuum level. A line also depends on its structure: bonds 0.02 Å shorter moved one molecule's Hf 4f by 0.22 eV.", "substrate": {"about": "Its own lines are of a hole in a supercell of 64 atoms of the bulk crystal, at the slab's calculated lattice. The scales' crystals have lattices of their own, so even a pure metal's line can differ a little from the one that sets its scale.", "binding_energy_eV": {"Ir 4f7/2": {"r²SCAN": 60.81, "RPBE": 60.81, "PBEsol": 60.81}}, "clean_face's_work_function_eV": {"r²SCAN": 5.56, "RPBE": 5.35, "PBEsol": 5.64}, "work_function_with_the_species_in_r²SCAN_eV": 5.48}, "lines": [{"line": "Mo 3d5/2", "atom": "Mo1", "which_is": "Mo in Cl3MoO, bonded to O and 3 Cl, and to 2 Ir of the surface", "atoms_like_it_with_itself": 1, "bond_lengths_ang": {"O": [1.77], "Cl": [2.29, 2.38, 2.51], "surface Ir": [2.39, 3.03]}, "height_over_the_clean_face's_outermost_heavy_atom_ang": 2.2, "binding_energy_eV": {"r²SCAN": 229.34, "RPBE": 229.19, "PBEsol": 229.18}, "shifts": [{"from": "free MoOCl4's Mo bonded to O and 4 Cl", "eV": {"r²SCAN": -5.17, "RPBE": -5.01, "PBEsol": -4.71}, "initial-state_part_in_r²SCAN_eV": -1.67, "final-state_part_in_r²SCAN_eV": -3.5}], "in_r²SCAN": {"bader_charge_without_and_with_the_hole_e": [1.83, 1.37], "species'_gain_of_bader_electrons_with_the_hole": 1.23, "correction_for_the_hole's_images_already_included_eV": 0.0}}, {"line": "Cl 2p3/2", "atom": "Cl2", "which_is": "Cl, bonded to 3 Ir of the surface", "atoms_like_it_with_itself": 1, "bond_lengths_ang": {"surface Ir": [2.47, 2.48, 2.5]}, "height_over_the_clean_face's_outermost_heavy_atom_ang": 1.9, "binding_energy_eV": {"r²SCAN": 198.72, "RPBE": 198.81, "PBEsol": 198.86}, "shifts": [{"from": "free MoOCl4's Cl bonded to Mo", "eV": {"r²SCAN": -1.51, "RPBE": -1.52, "PBEsol": -1.31}, "initial-state_part_in_r²SCAN_eV": 1.34, "final-state_part_in_r²SCAN_eV": -2.85}], "in_r²SCAN": {"bader_charge_without_and_with_the_hole_e": [-0.34, 0.02], "species'_gain_of_bader_electrons_with_the_hole": 0.69, "correction_for_the_hole's_images_already_included_eV": 0.0}}, {"line": "O 1s", "atom": "O3", "which_is": "O in Cl3MoO, bonded to Mo, and to Ir of the surface", "atoms_like_it_with_itself": 1, "bond_lengths_ang": {"Mo": [1.77], "surface Ir": [2.05]}, "height_over_the_clean_face's_outermost_heavy_atom_ang": 2.1, "binding_energy_eV": {"r²SCAN": 530.14, "RPBE": 530.2, "PBEsol": 530.39}, "shifts": [{"from": "free MoOCl4's O bonded to Mo", "eV": {"r²SCAN": -3.42, "RPBE": -3.37, "PBEsol": -3.09}, "initial-state_part_in_r²SCAN_eV": -0.62, "final-state_part_in_r²SCAN_eV": -2.8}], "in_r²SCAN": {"bader_charge_without_and_with_the_hole_e": [-0.81, -0.62], "species'_gain_of_bader_electrons_with_the_hole": 0.91, "correction_for_the_hole's_images_already_included_eV": 0.0}}, {"line": "Cl 2p3/2", "atom": "Cl4", "which_is": "Cl in Cl3MoO, bonded to Mo, and to Ir of the surface", "atoms_like_it_with_itself": 1, "bond_lengths_ang": {"Mo": [2.51], "surface Ir": [2.4]}, "height_over_the_clean_face's_outermost_heavy_atom_ang": 2.4, "binding_energy_eV": {"r²SCAN": 198.18, "RPBE": 198.27, "PBEsol": 198.31}, "shifts": [{"from": "free MoOCl4's Cl bonded to Mo", "eV": {"r²SCAN": -2.05, "RPBE": -2.07, "PBEsol": -1.85}, "initial-state_part_in_r²SCAN_eV": 0.34, "final-state_part_in_r²SCAN_eV": -2.39}], "in_r²SCAN": {"bader_charge_without_and_with_the_hole_e": [-0.45, 0.02], "species'_gain_of_bader_electrons_with_the_hole": 0.7, "correction_for_the_hole's_images_already_included_eV": -0.01}}, {"line": "Cl 2p3/2", "atom": "Cl5", "which_is": "Cl in Cl3MoO, bonded to Mo, and to Ir of the surface", "atoms_like_it_with_itself": 1, "bond_lengths_ang": {"Mo": [2.38], "surface Ir": [2.42]}, "height_over_the_clean_face's_outermost_heavy_atom_ang": 2.5, "binding_energy_eV": {"r²SCAN": 198.6, "RPBE": 198.66, "PBEsol": 198.7}, "shifts": [{"from": "free MoOCl4's Cl bonded to Mo", "eV": {"r²SCAN": -1.63, "RPBE": -1.67, "PBEsol": -1.47}, "initial-state_part_in_r²SCAN_eV": 0.83, "final-state_part_in_r²SCAN_eV": -2.46}], "in_r²SCAN": {"bader_charge_without_and_with_the_hole_e": [-0.43, 0.01], "species'_gain_of_bader_electrons_with_the_hole": 0.73, "correction_for_the_hole's_images_already_included_eV": -0.01}}, {"line": "Cl 2p3/2", "atom": "Cl6", "which_is": "Cl in Cl3MoO, bonded to Mo", "atoms_like_it_with_itself": 1, "bond_lengths_ang": {"Mo": [2.29]}, "height_over_the_clean_face's_outermost_heavy_atom_ang": 4.0, "doubt": "The hole draws much of an electron from the slab, although it lies over 4 Å above the surface. That state may be weak in a spectrum, whose main line would then lie higher.", "binding_energy_eV": {"r²SCAN": 197.98, "RPBE": 198.05, "PBEsol": 198.07}, "shifts": [{"from": "free MoOCl4's Cl bonded to Mo", "eV": {"r²SCAN": -2.25, "RPBE": -2.28, "PBEsol": -2.09}, "initial-state_part_in_r²SCAN_eV": -0.29, "final-state_part_in_r²SCAN_eV": -1.96}], "in_r²SCAN": {"bader_charge_without_and_with_the_hole_e": [-0.5, 0.04], "species'_gain_of_bader_electrons_with_the_hole": 0.82, "correction_for_the_hole's_images_already_included_eV": -0.08}}, {"line": "Ir 4f7/2", "atom": "Ir7", "which_is": "surface Ir bonded to 9 Ir, and to Cl and Mo of the species", "atoms_like_it_with_itself": 1, "bond_lengths_ang": {"Ir": "2.68 to 2.79", "species Cl": [2.42], "species Mo": [3.03]}, "height_over_the_clean_face's_outermost_heavy_atom_ang": 0.1, "binding_energy_eV": {"r²SCAN": 60.55, "RPBE": 60.55, "PBEsol": 60.56}, "shifts": [{"from": "the substrate's own line", "eV": {"r²SCAN": -0.26, "RPBE": -0.26, "PBEsol": -0.25}, "initial-state_part_in_r²SCAN_eV": -0.27, "final-state_part_in_r²SCAN_eV": 0.01}], "in_r²SCAN": {"bader_charge_without_and_with_the_hole_e": [0.03, -0.12], "correction_for_the_hole's_images_already_included_eV": 0.0}}, {"line": "Ir 4f7/2", "atom": "Ir8", "which_is": "surface Ir bonded to 9 Ir, and to Cl of the species", "atoms_like_it_with_itself": 4, "bond_lengths_ang": {"Ir": "2.64 to 2.78", "species Cl": [2.5]}, "height_over_the_clean_face's_outermost_heavy_atom_ang": 0.0, "binding_energy_eV": {"r²SCAN": 60.47, "RPBE": 60.48, "PBEsol": 60.49}, "shifts": [{"from": "the substrate's own line", "eV": {"r²SCAN": -0.34, "RPBE": -0.33, "PBEsol": -0.31}, "initial-state_part_in_r²SCAN_eV": -0.33, "final-state_part_in_r²SCAN_eV": -0.01}], "in_r²SCAN": {"bader_charge_without_and_with_the_hole_e": [0.05, -0.11], "range_of_the_like_atoms'_initial-state_shifts_from_this_one_eV": [-0.02, 0.09], "correction_for_the_hole's_images_already_included_eV": 0.0}}, {"line": "Ir 4f7/2", "atom": "Ir9", "which_is": "surface Ir bonded to 9 Ir, and to O of the species", "atoms_like_it_with_itself": 1, "bond_lengths_ang": {"Ir": "2.63 to 2.86", "species O": [2.05]}, "height_over_the_clean_face's_outermost_heavy_atom_ang": 0.1, "binding_energy_eV": {"r²SCAN": 60.75, "RPBE": 60.75, "PBEsol": 60.75}, "shifts": [{"from": "the substrate's own line", "eV": {"r²SCAN": -0.06, "RPBE": -0.06, "PBEsol": -0.06}, "initial-state_part_in_r²SCAN_eV": -0.1, "final-state_part_in_r²SCAN_eV": 0.04}], "in_r²SCAN": {"bader_charge_without_and_with_the_hole_e": [0.14, -0.02], "correction_for_the_hole's_images_already_included_eV": 0.0}}, {"line": "Ir 4f7/2", "atom": "Ir10", "which_is": "surface Ir bonded to 9 Ir, and to Mo of the species", "atoms_like_it_with_itself": 1, "bond_lengths_ang": {"Ir": "2.62 to 2.86", "species Mo": [2.39]}, "height_over_the_clean_face's_outermost_heavy_atom_ang": 0.1, "binding_energy_eV": {"r²SCAN": 60.7, "RPBE": 60.68, "PBEsol": 60.67}, "shifts": [{"from": "the substrate's own line", "eV": {"r²SCAN": -0.1, "RPBE": -0.13, "PBEsol": -0.14}, "initial-state_part_in_r²SCAN_eV": -0.25, "final-state_part_in_r²SCAN_eV": 0.15}], "in_r²SCAN": {"bader_charge_without_and_with_the_hole_e": [-0.25, -0.39], "correction_for_the_hole's_images_already_included_eV": 0.0}}], "agreement_of_the_functionals": {"shifts_whose_sign_they_agree_on": 9, "shifts_whose_sign_they_disagree_on": 0, "other_shifts_within_0.1_eV_of_zero_in_one_or_more": 1, "their_mean_span": "0.17 eV, or 10% of the shifts' mean size"}, "clean_face's_top_atoms'_binding_energies_in_r²SCAN_eV": ["Ir bonded to 9 Ir, 0.0 Å deep: 60.34", "Ir bonded to 12 Ir, 2.2 Å deep: 60.96"], "structure": {"about": "In Å, with z along the outward normal. The atoms with lines are numbered, and the rest of the species and the slab's nearest atoms follow.", "cell_ang": [[10.844, 0.0, 0.0], [-5.422, 9.391, 0.0], [0.0, 0.0, 21.0]], "atoms": ["Mo1 0.00 0.00 0.00", "Cl2 -1.65 4.89 -0.31", "O3 1.04 -1.43 -0.12", "Cl4 2.20 1.21 0.21", "Cl5 -1.97 -1.31 0.29", "Cl6 -0.63 1.28 1.79", "Ir7 -1.67 -1.39 -2.11", "Ir8 -0.24 5.70 -2.21", "Ir9 1.12 -1.43 -2.17", "Ir10 -0.31 1.04 -2.13", "Ir 2.47 1.00 -2.17", "Ir -3.02 5.67 -2.22", "Ir -1.65 3.30 -2.22", "Ir 1.06 6.45 -4.38", "Ir 1.09 -2.93 -4.36", "Ir 1.05 8.03 -2.24", "Ir 2.44 5.67 -2.24", "Ir 2.42 -0.57 -4.37", "Ir 1.09 3.34 -2.25", "Ir -1.63 1.78 -4.38", "Ir 3.82 -1.35 -2.24", "Ir -0.28 4.11 -4.41", "Ir -1.64 6.46 -4.41", "Ir -0.29 -3.76 -2.24", "Ir -3.03 1.01 -2.24", "Ir -1.63 -2.91 -4.38", "Ir -0.29 -0.58 -4.37", "Ir 1.07 1.76 -4.39", "Ir -2.98 -0.59 -4.40"]}, "run_times": ["the ground state of a slab in VASP, in PBEsol and then RPBE and then r²SCAN (70 atoms): 1,838 s on 16 vCPUs (Intel Xeon).", "a core hole of a slab in VASP, in PBEsol and then RPBE and then r²SCAN, 10 runs (70 atoms): 1,440 to 3,625 s each on 16 vCPUs (AMD EPYC, Intel Xeon)."]}